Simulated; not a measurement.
{"formula": "C32H30N4O10", "space_group": "P-1", "property": "relaxed structure and formation energy", "method": {"name": "r²SCAN+rVV10", "program": "dft", "known_error": "On molecular and organic crystals with hydrogen in our tests, none with a Hubbard U, it put 14 formation energies 0.1 eV per atom below their measured enthalpies, and made volumes 5% too small, on average. Its competing phases and elements may have used any of our builds. Put on one zero, their energies agreed within 0.13 meV per atom in nine of ten, but about one magnetic run in fifty ended in another state."}, "notes": ["The hull is built from a list of measured and predicted phases of these elements, in the same method. Most of those were relaxed by a learned potential and then loosely by DFT, which in a few left the potential's cell as it was.", "The formation energy leaves out zero-point energy, which matters with so much hydrogen.", "The cohesive energy is relative to free atoms, and not to free molecules.", "An organic compound can lie far above the hull and still keep, since its bonds change only over high barriers.", "The groups are judged by their atoms' distances, and leave out bonds to metals.", "A label such as C1 counts that element's sites, in the structure's order.", "The formation energy is relative to graphite, H₂ molecules, O₂ molecules and N₂ molecules.", "Our list of phases has no other structure of this formula, so none was compared.", "In a crystal of molecules, the gap in r²SCAN+rVV10 was typically 35 to 45% narrower than by G₀W₀ in our tests."], "structure": {"cell": {"a": 7.692, "b": 9.747, "c": 10.537, "alpha": 82.74, "beta": 67.11, "gamma": 73.21}, "sites": [["C", "2i", -0.0001, 0.3167, 0.412], ["C", "2i", 0.0502, 0.7532, 0.3544], ["C", "2i", 0.096, 0.1189, 0.5989], ["C", "2i", 0.1017, 0.6543, 0.4476], ["C", "2i", 0.1159, 0.7135, 0.9718], ["C", "2i", 0.1595, 0.0159, 0.6912], ["C", "2i", 0.1831, 0.0962, 0.4548], ["C", "2i", 0.2414, 0.5676, 0.9902], ["C", "2i", 0.3017, 0.8939, 0.6423], ["C", "2i", 0.3265, 0.963, 0.4035], ["C", "2i", 0.386, 0.8637, 0.4988], ["C", "2i", 0.397, 0.2886, 0.6922], ["C", "2i", 0.4352, 0.5752, 0.9927], ["C", "2i", 0.4532, 0.3578, 0.141], ["C", "2i", 0.4682, 0.1857, 0.7781], ["C", "2i", 0.471, 0.2643, 0.5531], ["H", "2i", 0.029, 0.6055, 0.6658], ["H", "2i", 0.0941, 0.0374, 0.8006], ["H", "2i", 0.1099, 0.186, 0.0726], ["H", "2i", 0.1205, 0.7351, 0.2443], ["H", "2i", 0.1567, 0.5201, 0.0859], ["H", "2i", 0.2147, 0.5557, 0.4133], ["H", "2i", 0.2195, 0.9642, 0.0392], ["H", "2i", 0.266, 0.4979, 0.9084], ["H", "2i", 0.2865, 0.386, 0.7358], ["H", "2i", 0.3537, 0.816, 0.711], ["H", "2i", 0.3013, 0.0133, 0.138], ["H", "2i", 0.2917, 0.224, 0.2164], ["H", "2i", 0.4147, 0.2016, 0.8883], ["H", "2i", 0.4104, 0.6405, 0.078], ["H", "2i", 0.4224, 0.3404, 0.4814], ["O", "2i", 0.0223, 0.29, 0.0698], ["O", "2i", 0.141, 0.8245, 0.996], ["O", "2i", 0.25, 0.0449, 0.0632], ["O", "2i", 0.3791, 0.2598, 0.1232], ["O", "2i", 0.4333, 0.3968, 0.2528], ["N", "2i", 0.1372, 0.1972, 0.3644], ["N", "2i", 0.398, 0.9362, 0.2676]], "relaxed_in": "r²SCAN+rVV10", "before_relaxation": {"source": "a measured one from the Crystallography Open Database", "space_group": "P-1", "cell": {"a": 7.947, "b": 9.884, "c": 10.628, "alpha": 84.37, "beta": 70.12, "gamma": 72.72}, "sites": [["C", "2i", 0.0112, 0.3223, 0.3986], ["C", "2i", 0.0552, 0.7492, 0.3748], ["C", "2i", 0.0894, 0.1256, 0.5853], ["C", "2i", 0.0961, 0.6515, 0.4672], ["C", "2i", 0.1243, 0.7102, 0.9718], ["C", "2i", 0.1439, 0.0219, 0.6774], ["C", "2i", 0.1847, 0.1048, 0.4463], ["C", "2i", 0.2525, 0.5669, 0.9825], ["C", "2i", 0.2828, 0.9041, 0.6356], ["C", "2i", 0.3259, 0.9733, 0.4015], ["C", "2i", 0.377, 0.8745, 0.496], ["C", "2i", 0.4031, 0.2746, 0.6844], ["C", "2i", 0.4381, 0.5737, 0.9898], ["C", "2i", 0.4575, 0.3644, 0.1386], ["C", "2i", 0.4647, 0.1744, 0.7717], ["C", "2i", 0.4825, 0.2505, 0.5505], ["H", "2i", 0.0149, 0.6093, 0.6639], ["H", "2i", 0.0815, 0.0367, 0.7687], ["H", "2i", 0.0899, 0.2081, 0.0553], ["H", "2i", 0.1236, 0.7328, 0.2846], ["H", "2i", 0.1914, 0.52, 0.0619], ["H", "2i", 0.1935, 0.569, 0.4414], ["H", "2i", 0.2068, 0.9725, 0.0596], ["H", "2i", 0.276, 0.5103, 0.9055], ["H", "2i", 0.3085, 0.3571, 0.717], ["H", "2i", 0.319, 0.8401, 0.6982], ["H", "2i", 0.3264, 0.0246, 0.0989], ["H", "2i", 0.3361, 0.2294, 0.1946], ["H", "2i", 0.411, 0.1934, 0.8629], ["H", "2i", 0.4138, 0.6351, 0.0647], ["H", "2i", 0.4435, 0.3168, 0.4904], ["O", "2i", 0.0184, 0.295, 0.0596], ["O", "2i", 0.1502, 0.8187, 0.9902], ["O", "2i", 0.243, 0.0477, 0.061], ["O", "2i", 0.3879, 0.267, 0.1201], ["O", "2i", 0.4395, 0.4048, 0.2478], ["N", "2i", 0.1481, 0.2054, 0.3556], ["N", "2i", 0.4037, 0.9472, 0.2677]]}}, "values": {"formation_energy_eV_per_atom": -0.322, "energy_above_hull_meV_per_atom": 170, "cohesive_energy_eV_per_atom": 5.12, "band_gap_eV": 3.03, "gap_is_direct": false, "least_direct_gap_eV": 3.11, "density_g_per_cm3": 1.5, "volume_Å3_per_atom": 9.17, "magnetic_order": "none", "covalent_groups_of_non_metals_per_formula_unit": {"C12H8N2": 2, "C8H10O8": 1, "H2O": 2}, "dimensions_of_bonding": 0, "is_polar": false, "nearest_neighbours_Å": {"H–O": 0.97, "C–H": 1.08, "C–O": 1.22, "C–N": 1.32, "C–C": 1.36}, "neighbours": {"C1 and C15": "1 H at 1.09 Å, 1 N at 1.32 Å and 1 C at 1.40 Å (N–C–C 123 to 124°)", "C2, C4, C6, C9, C12 and C16": "1 H at 1.08 to 1.09 Å and 2 C at 1.36 to 1.43 Å (C–C–C 118 to 121°)", "C3 and C11": "3 C at 1.41 to 1.43 Å", "C5 and C14": "2 O at 1.22 to 1.31 Å (124 to 125° apart) and 1 C at 1.51 to 1.52 Å", "C7 and C10": "1 N at 1.35 Å and 2 C at 1.42 to 1.44 Å", "C8": "2 H at 1.09 and 1.10 Å (105° apart) and 2 C at 1.51 and 1.52 Å (C–C–C 112°)", "C13": "1 H at 1.09 Å and 3 C (2 at 1.52 and 1 at 1.54 Å)", "H1, H2, H4, H5, H6, H8, H9, H10, H13, H14 and H15": "1 C at 1.08 to 1.10 Å", "H3": "1 O at 1.05 Å, facing 1 O at 1.47 Å (O–H···O 174°)", "H7": "1 O at 0.97 Å, facing 1 O at 1.81 Å (O–H···O 175°)", "H11": "1 O at 0.99 Å, facing 1 N at 1.79 Å (O–H···N 174°)", "H12": "1 O at 1.04 Å, facing 1 N at 1.60 Å (O–H···N 170°)", "O1 and O4": "1 H at 1.04 to 1.05 Å and 1 C at 1.31 Å", "O2 and O5": "1 C at 1.22 to 1.23 Å", "O3": "2 H at 0.97 and 0.99 Å (108° apart)", "N1 and N2": "2 C at 1.32 to 1.35 Å (119° apart)"}, "lowest_mixture_of_other_formulas": [{"formula": "C", "share_of_atoms": 0.414}, {"formula": "NH3·H2O", "space_group": "Pbca", "share_of_atoms": 0.276, "formation_energy_eV_per_atom": -0.675}, {"formula": "H2O", "space_group": "R-3", "share_of_atoms": 0.197, "formation_energy_eV_per_atom": -1.067, "structure_is_from": "the Materials Project"}, {"formula": "(NH4)2CO3·H2O", "space_group": "Pnma", "share_of_atoms": 0.112, "formation_energy_eV_per_atom": -0.855, "structure_is_from": "OQMD"}], "energy_above_that_mixture_meV_per_atom": 170}, "measured": ["Measured at an unlisted temperature: a = 7.947 Å, b = 9.884 Å, c = 10.628 Å, α = 84.37°, β = 70.12° and γ = 72.72° (Zhu, Acta Crystallographica E, 2011; COD 2230868). The relaxed volume is 7.1% smaller. In the measured cell, the relaxed fractional coordinates put every atom but H within 0.24 Å of its measured place, and every H within 0.44 Å. A measured place of H is often rough, above all where it was found with X-rays, which hardly see H and put it too near the atom that it is bonded to."], "notes_on_the_results": {"notes": ["DFT reaches this structure both by itself and after a learned potential has taken the relaxation's first steps. No distortion of lower symmetry was looked for, except any that an order of spins or orbitals brings, so the crystal may be unstable against one.", "Its volume ends 7% smaller than in the measured structure from which it began. The calculation leaves out thermal and zero-point expansion.", "The strongest bonds, judged by their lengths, form separate C₈H₁₀O₈, C₁₂H₈N₂ and H₂O groups, and the shortest contact between those is H–O at 1.47 Å. Between atoms other than H it is O–O at 2.51 Å.", "No moments survive from a start with parallel spins.", "The band gap is indirect, from the zone-boundary point k = (0.5, 0.5, 0.5) to the zone-boundary point k = (0, 0.5, 0). The least direct gap lies at a point near k = (0.26, −0.26, 0.18). Here k is in the reciprocal axes of the conventional cell."]}, "run_times": {"relaxation_and_ground_state": ["The learned potential PET-MAD, first guess at the structure, which DFT may not use (76 atoms): 36 s on 4 vCPUs (Intel Xeon).", "r²SCAN+rVV10 single point, 2 runs (76 atoms, 18 k-points, spin-polarised): 18 to 19 s each on 16 vCPUs (AMD EPYC).", "r²SCAN+rVV10 relaxation, 5 runs (76 atoms): from 11 s (18 k-points, 2 steps) to 42 s (12 k-points, 13 steps) on 16 vCPUs, summing to 2.5 min.", "r²SCAN+rVV10 single point with band energies, 3 runs (76 atoms, 18 k-points): from 14 s (bands at 30 k-points) to 51 s (bands at 96 k-points) on 16 vCPUs, summing to 82 s.", "Together these used 73 vCPU-minutes."]}}